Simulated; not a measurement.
{"formula": "Ba3Zn2P4", "space_group": "C2/m", "property": "phonon spectrum", "method": {"name": "harmonic phonons by finite displacements in r²SCAN+rVV10", "program": "The DFT code for the forces and phonopy 4.13 for the interpolation, with our own scripts for the force constants and sums", "known_error": "In our tests on crystals that r²SCAN makes metals without moments, the entropy at 298 K was typically 2% from the measured one and at worst 13% too low (13 crystals), the highest optical frequency at Γ, without any longitudinal shift, typically 4% and at worst 14% (14), and the zone's boundary wasn't tested."}, "notes": ["The force constants are from frozen waves at 6 distinct wavevectors, on a superlattice that is at least 8 Å across.", "The electrons are smeared by 0.15 eV, which weakens any anomaly that comes from the Fermi surface.", "On a superlattice under 10 Å across the displacements may be off by 5% or more, since it has few of the long waves on which they rest.", "The sums over the modes are given whether or not the crystal survives to each temperature, and leave out anharmonicity, thermal expansion and the electrons' part.", "The k-points can move a metal's low modes far: in our tests a denser mesh raised one by half in one metal, and made a large imaginary one real in another.", "An instability that the Fermi surface causes between the calculated wavevectors could be missed, as could a weak one to a uniform strain.", "The Debye temperature is that of a Debye spectrum with the same mean frequency, and can lie far from the usual one, which rests on the sound waves.", "The dispersion's lines are in the reciprocal axes of the conventional cell, and run from Γ up to the wave that doubles the primitive cell. A point with * is interpolated, which is least sure for the lowest branches, and can make a real mode imaginary. On a superlattice under 10 Å across, a low mode with * can be off by half or more, as one was in our test of HfVGe.", "Wavevectors q are in the reciprocal axes of the conventional cell."], "caution": "Some of these results are doubtful; see the notes after them.", "values": {"has_imaginary_modes": false, "highest_frequency_cm-1": 420, "optical_frequencies_at_gamma_cm-1": [48, 75, 84, 86, 91, 93, 104, 106, 119, 122, 132, 133, 136, 142, 186, 193, 210, 222, 222, 241, 242, 267, 285, 420], "frequencies_at_zone_boundary_cm-1": {"q = (1, 0, 0)": [43, 49, 57, 57, 59, 74, 86, 94, 99, 106, 108, 114, 116, 124, 129, 132, 136, 181, 212, 216, 220, 239, 240, 240, 283, 284, 412], "q = (1, 0, 1/2)": [43, 55, 56, 60, 65, 78, 79, 84, 100, 102, 108, 113, 119, 130, 132, 148, 164, 188, 196, 213, 218, 240, 241, 247, 274, 287, 413], "q = (0, 0, 1/2)": [51, 51, 53, 58, 66, 68, 70, 90, 96, 103, 114, 117, 124, 127, 133, 135, 164, 189, 213, 216, 230, 235, 240, 241, 269, 289, 414], "q = (1/2, 1/2, 1/2)": [56, 64, 68, 83, 86, 86, 89, 91, 96, 120, 120, 129, 140, 150, 151, 179, 181, 194, 199, 206, 212, 241, 252, 256, 278, 283, 410], "q = (1/2, 1/2, 0)": [62, 68, 74, 86, 86, 91, 93, 97, 98, 119, 126, 128, 139, 141, 144, 171, 186, 196, 206, 209, 212, 239, 255, 260, 279, 280, 409]}, "dispersion_cm-1": {"(ζ, 0, 0)": {"ζ = 0": [0, 0, 0, 48, 75, 84, 86, 91, 93, 104, 106, 119, 122, 132, 133, 136, 142, 186, 193, 210, 222, 222, 241, 242, 267, 285, 420], "ζ = 1/2*": [29, 29, 48, 48, 71, 77, 81, 90, 100, 106, 109, 117, 118, 130, 132, 134, 136, 184, 205, 211, 222, 229, 241, 241, 274, 286, 416], "ζ = 1": [43, 49, 57, 57, 59, 74, 86, 94, 99, 106, 108, 114, 116, 124, 129, 132, 136, 181, 212, 216, 220, 239, 240, 240, 283, 284, 412]}, "(0, ζ, 0)": {"ζ = 0": [0, 0, 0, 48, 75, 84, 86, 91, 93, 104, 106, 119, 122, 132, 133, 136, 142, 186, 193, 210, 222, 222, 241, 242, 267, 285, 420], "ζ = 1/2*": [62, 68, 76, 85, 87, 88, 93, 97, 99, 119, 123, 130, 138, 141, 144, 171, 185, 196, 205, 210, 211, 240, 252, 261, 276, 283, 409], "ζ = 1": [43, 49, 57, 57, 59, 74, 86, 94, 99, 106, 108, 114, 116, 124, 129, 132, 136, 181, 212, 216, 220, 239, 240, 240, 283, 284, 412]}, "(0, 0, ζ)": {"ζ = 0": [0, 0, 0, 48, 75, 84, 86, 91, 93, 104, 106, 119, 122, 132, 133, 136, 142, 186, 193, 210, 222, 222, 241, 242, 267, 285, 420], "ζ = 1/4*": [29, 35, 53, 54, 65, 75, 81, 84, 94, 103, 111, 118, 124, 130, 132, 140, 153, 189, 206, 211, 219, 233, 239, 241, 268, 287, 418], "ζ = 1/2": [51, 51, 53, 58, 66, 68, 70, 90, 96, 103, 114, 117, 124, 127, 133, 135, 164, 189, 213, 216, 230, 235, 240, 241, 269, 289, 414]}}, "density_of_states": {"bin_width_cm-1": 25, "percent_of_modes": [0, 2, 12, 17, 11, 14, 3, 8, 9, 8, 5, 5, 0, 0, 0, 0, 4]}, "mean_frequency_cm-1": 159, "mean_frequency_by_element_cm-1": {"Ba": 90, "Zn": 132, "P": 224}, "debye_temperature_of_the_mean_frequency_K": 305, "widest_gap_cm-1": 117, "branch_groups": [{"branches": 26, "range_cm-1": [0, 291], "kinetic_energy_percent": {"P": 42, "Ba": 35, "Zn": 23}}, {"branches": 1, "range_cm-1": [408, 420], "kinetic_energy_percent": {"P": 100}}], "zero_point_energy_meV_per_atom": 29.5, "vibrational_free_energy_meV_per_atom": {"50 K": 29, "100 K": 24, "200 K": 3, "298 K": -29, "600 K": -171, "1000 K": -419}, "vibrational_entropy_J_per_K_mol_atoms": {"50 K": 4.5, "100 K": 13.3, "200 K": 26.9, "298 K": 36.0, "600 K": 52.8, "1000 K": 65.5}, "isochoric_heat_capacity_J_per_K_mol_atoms": {"50 K": 8.6, "100 K": 16.5, "200 K": 22.0, "298 K": 23.5, "600 K": 24.6, "1000 K": 24.8}, "isochoric_specific_heat_at_298_K_J_per_g_K": 0.317, "mean_on_site_force_constant_N_per_m": {"Ba": 75, "Zn": 75, "P": 103}, "rms_displacement_along_one_axis_at_298_K_Å": {"Ba": 0.098, "Zn": 0.102, "P": 0.097}, "rms_displacement_along_one_axis_at_0_K_Å": {"Ba": 0.039, "Zn": 0.047, "P": 0.054}, "rms_displacement_by_axis_at_298_K_Å": {"Ba": {"a": 0.098, "b": 0.099, "c": 0.102}, "Zn": {"a": 0.098, "b": 0.104, "c": 0.103}, "P": {"a": 0.089, "b": 0.109, "c": 0.094}}}, "structure": {"cell": {"a": 16.504, "b": 4.348, "c": 6.996, "beta": 113.8}, "sites": [["Ba", "2a", 0, 0, 0], ["Ba", "4i", 0.1446, 0, 0.5783], ["Zn", "4i", 0.3299, 0, 0.0416], ["P", "4i", 0.2059, 0, 0.1545], ["P", "4i", 0.4874, 0, 0.3303]], "relaxed_in": "r²SCAN+rVV10", "starting_structure": "a calculated one, made by putting other elements into a structure from the Materials Project or the Crystallography Open Database and relaxing it with the learned potential PET-OMat"}, "ground_state": {"method": "r²SCAN+rVV10", "program": "dft", "energy_above_hull_meV_per_atom": 8, "magnetic_order": "none"}, "notes_on_the_results": {"notes": ["The zone's boundary is listed only where a wave doubles the cell. The softest mode there has 98% of its kinetic energy on Ba, and moves the atoms mostly along b. Ba moves furthest.", "It's calculated as a metal, without LO–TO splitting, so if the real crystal has a gap, the top of each band of modes may be too low.", "The remaining notes are on the crystal's structure and ground state.", "The ground state's bands, in r²SCAN+rVV10, touch or overlap only slightly, and that functional can close a real gap."]}, "run_times": {"this_property": ["r²SCAN+rVV10 single point, 81 runs: from 16 s (9 atoms, 384 k-points) to 80 s (18 atoms, 192 k-points) on 16 vCPUs, summing to 67 min.", "phonopy, phonon spectrum and thermal properties from given force constants (9 atoms): 1 s on 4 vCPUs (AMD EPYC).", "phonopy, phonon density of states from given force constants (9 atoms): 1 s on 4 vCPUs (AMD EPYC).", "phonopy, phonon dispersion from given force constants (9 atoms): 1 s on 4 vCPUs (AMD EPYC).", "Together these used 18 vCPU-hours."]}}